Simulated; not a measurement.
{"formula": "CdO", "space_group": "Fm-3m", "property": "point defect", "of": {"defect": "interstitial O"}, "method": {"name": "HSE06 supercell at one k-point, with the atoms relaxed from where r²SCAN left them after a search in PBEsol, and corrected for its size, with r²SCAN's changes of energy in a larger supercell of 128 atoms", "program": "VASP 6.6.1, with our DFT code for the band gap and the permittivities, and pydefect 0.10.1 for the correction", "known_error": "This sort of defect wasn't checked systematically, but donors' levels deeper than 0.1 eV were 0.3 eV from measured ones on average, and anion vacancies' 0.5 eV; those tests had no larger supercell, no relaxation in the hybrid and no host whose gap r²SCAN closes."}, "notes": ["Only the nearest neighbours are listed, so longer bonds may be left out.", "The remaining notes are on the crystal's structure and ground state.", "The gap of an oxide of Zn, Cd, In or tetravalent Sn in r²SCAN is often half the real one."], "caution": "The crystal's structure or ground state is in some doubt; see the notes after the results.", "values": {"host_band_gap_eV": 0.9, "stable_charges": [0], "further_charges_may_be_stable": true, "transition_levels": []}, "structure": {"cell": {"a": 4.706}, "sites": [["Cd", "4a", 0, 0, 0], ["O", "4b", 0.5, 0.5, 0.5]], "relaxed_in": "r²SCAN", "starting_structure": "a measured one from the Crystallography Open Database"}, "ground_state": {"method": "r²SCAN", "program": "our DFT code", "energy_above_hull_meV_per_atom": 0, "magnetic_order": "none"}, "notes_on_the_results": {"notes": ["Charges from 0 to −2 were calculated, in a supercell of 54 atoms whose images lie 10.0 Å apart. There, at one mean-value k-point, away from Γ, VASP relaxed seven defect structures with PBEsol, and then, with r²SCAN, the best at each charge that the defect held. A relaxation stops, often at its first step in the second functional, once it is predicted to gain under 4 meV more in the first or 8 meV in the second, and that gain is counted. One that runs out of steps may have up to 50 meV left. The size correction (after Kumagai and Oba) uses a static permittivity of 17.4. That permittivity may not be converged.", "VASP then relaxed the perfect cell and two of the defect's structures in HSE06, on the same lattice. The perfect cell's atoms hardly moved. The valence-band top is the perfect cell's highest level, moved by r²SCAN's step from its k-point to the true top, and the gap of 0.9 eV is HSE06's by our DFT code.", "With r²SCAN, VASP also relaxed the states that are stable or nearly so in a larger supercell, of 128 atoms whose images lie 13.3 Å apart, and corrected them likewise. That changed their energies by −0.07 eV at 0. HSE06 wasn't run in that cell, and its energies at those charges are given the same changes.", "The defect is neutral at every Fermi level, with no level found in the gap. No positive state was found to be stable in the gap. No negative state was found to be stable in the gap.", "Counting from the valence-band top, the study from r²SCAN's energies, in the same gap, has no level in the gap.", "At a charge of 0, it has 1 O at 1.42 Å, and one O atom has moved 0.7 Å away from it.", "The defect's own relaxation in HSE06 gained 0.04 eV at 0 and 0.02 eV at −2.", "No run was made at a positive charge, since the search stops where PBEsol shows no level of the defect's own for more holes, so such a state isn't ruled out.", "The remaining notes are on the crystal's structure and ground state.", "Learned potentials relaxed some other structures of this formula and put them higher, and DFT didn't calculate them, so one may still be lower."]}, "run_times": {"this_property": ["Our DFT code, r²SCAN single point, 2 runs (2 atoms): 4 s (7×7×7 k-mesh) and 4 s (11×11×11 k-mesh) on 4 vCPUs (AMD EPYC).", "Our DFT code, r²SCAN single point with band energies, 3 runs (2 atoms): from 6 s (10×10×10 k-mesh, bands at 5 k-points) to 7 s (10×10×10 k-mesh, bands at 146 k-points) on 4 vCPUs (Intel Xeon), summing to 19 s.", "Our DFT code, HSE06 single point (2 atoms, 8×8×8 k-mesh): 4 s on 16 vCPUs (AMD EPYC).", "Our DFT code, r²SCAN DFPT Γ-point phonons, permittivity and Born charges with their ground state (2 atoms, 10×10×10 k-mesh, further k-points of its own for the field's response): 27 s on 4 vCPUs (Intel Xeon).", "pydefect, finite-size charge corrections, 5 runs: 2 to 3 s each on 4 vCPUs, summing to 11 s.", "Its runs, timed or not, include those on the perfect crystal, and the semilocal search for the defect's structures."]}}